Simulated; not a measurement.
{"formula": "Cs2Mo2O5(HAsO4)2·H2O", "space_group": "P-1", "property": "spin–orbit splittings at the band edges", "method": {"name": "r²SCAN with spin–orbit coupling", "program": "dft", "known_error": "In our tests on 11 semiconductors with no atom heavier than tellurium, r²SCAN's split-off energies were typically 5% under the measured ones (in Carrier and Wei, arXiv:cond-mat/0403409), while its gaps are usually too narrow, and its spin splittings have had only one test against measurement (Sakano et al., arXiv:1205.3005)."}, "notes": ["The bands, and so the gap, were made self-consistent with spin–orbit coupling, with no atom moved.", "The crystal has an inversion, which with time reversal keeps every level twofold, so no band's spins are split.", "Coordinates of k are in the reciprocal axes of the conventional cell.", "The remaining notes are on the crystal's structure and ground state.", "In a wide-gap oxide of Ti, V, Nb, Ta, Mo or W, the gap in r²SCAN is typically 0 to 15% below the measured edge of absorption, by our tests."], "structure": {"cell": {"a": 7.821, "b": 9.971, "c": 11.045, "alpha": 64.28, "beta": 70.17, "gamma": 73.46}, "sites": [["Cs", "2i", 0.1759, 0.1947, 0.3319], ["Cs", "2i", 0.3005, 0.8202, 0.051], ["Mo", "2i", 0.3687, 0.1891, 0.6919], ["Mo", "2i", 0.3747, 0.7402, 0.6336], ["H", "2i", 0.0117, 0.6274, 0.3889], ["H", "2i", 0.0161, 0.1949, 0.0682], ["H", "2i", 0.0329, 0.9577, 0.8165], ["H", "2i", 0.1787, 0.498, 0.0318], ["As", "2i", 0.1933, 0.4226, 0.8653], ["As", "2i", 0.2968, 0.5421, 0.4433], ["O", "2i", 0.0176, 0.6188, 0.0778], ["O", "2i", 0.0673, 0.0999, 0.1318], ["O", "2i", 0.1145, 0.6717, 0.3822], ["O", "2i", 0.1727, 0.1108, 0.7763], ["O", "2i", 0.1937, 0.5982, 0.74], ["O", "2i", 0.2031, 0.4113, 0.595], ["O", "2i", 0.2066, 0.883, 0.5715], ["O", "2i", 0.2697, 0.4212, 0.9951], ["O", "2i", 0.3565, 0.2898, 0.8176], ["O", "2i", 0.4033, 0.773, 0.7641], ["O", "2i", 0.4088, 0.6539, 0.4585], ["O", "2i", 0.4218, 0.1794, 0.5156], ["O", "2i", 0.4201, 0.4664, 0.3243], ["O", "2i", 0.4628, 0.9481, 0.24]], "relaxed_in": "r²SCAN", "starting_structure": "a calculated one from the Materials Project"}, "values": {"r²SCAN_gap_without_the_coupling_eV": 3.84, "r²SCAN_gap_with_the_coupling_eV": 3.83, "valence_top_at": "zone-boundary point k = (0.5, 0.5, 0.5)", "conduction_bottom_at": "near k = (0.33, 0, −0.33)", "valence_spin_splitting_meV": 0, "valence_spin_splitting_coefficient_α_eV_Å": 0, "conduction_spin_splitting_meV": 0, "conduction_spin_splitting_coefficient_α_eV_Å": 0}, "ground_state": {"method": "r²SCAN", "program": "dft", "energy_above_hull_meV_per_atom": 0, "magnetic_order": "none"}, "notes_on_the_results": {"notes": ["Without the coupling, neither edge is a threefold level that lies clear of the other bands, so no split-off energy is given."]}, "run_times": {"this_property": ["r²SCAN+SOC single point with band energies (48 atoms, 12 k-points, with a search for the band edges over many further k-points): 53 s on 16 vCPUs (AMD EPYC)."]}}